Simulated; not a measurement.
{"formula": "NiIrO4", "space_group": "Cmmm", "property": "altermagnetism and spin splitting", "method": {"name": "r²SCAN+U (U = 2.4 eV on Ni)", "program": "dft", "known_error": "Its classing of a given order agreed with a second analysis for all 137 antiferromagnets in our tests, so it is as sure as the calculated order and structure."}, "notes": ["The values leave out spin–orbit coupling.", "The remaining notes are on the crystal's structure and ground state.", "r²SCAN+U can choose the wrong magnetic order, or give one to a crystal that really has none."], "caution": "The crystal's structure or ground state is in some doubt; see the notes after the results.", "values": {"is_altermagnet": false, "largest_spin_moment_within_a_sphere_μB": 1.6}, "structure": {"cell": {"a": 6.235, "b": 6.466, "c": 3.083}, "sites": [["Ni", "2a", 0, 0, 0], ["Ir", "2c", 0.5, 0, 0.5], ["O", "4h", 0.2052, 0, 0.5], ["O", "4i", 0, 0.3093, 0]], "relaxed_in": "r²SCAN+U (U = 2.4 eV on Ni)", "starting_structure": "a calculated one, made by putting other elements into a structure from the Materials Project or the Crystallography Open Database and relaxing it with the learned potential PET-OMat"}, "ground_state": {"method": "r²SCAN+U", "program": "dft", "energy_above_hull_meV_per_atom": 0, "magnetic_order": "antiferromagnetic"}, "notes_on_the_results": {"notes": ["In the calculated order, spins are parallel out to 3.08 Å, and opposed in all of the Ni–Ni pairs at 4.49 Å and in all at 5.45 Å. The real crystal's pattern can be another.", "It isn't an altermagnet, since a translation takes one spin's atoms to the other's, which makes the two spins' bands the same at every k-point. None of the orders that were searched is one.", "The remaining notes are on the crystal's structure and ground state.", "The crystal comes out as a metal with its U, which suits insulators: a U favours moments, and an order of charges or orbitals that would open a gap can be missed.", "Spin–orbit coupling takes the ground state's density of states at the Fermi level from 0.25 to 0.13 per eV per atom."]}}